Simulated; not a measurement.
{"film": "amorphous In–Zn oxide (In:Zn = 1:3)", "defect": "one H in an oxygen vacancy", "method": "Plane-wave PAW DFT in VASP 6.6.1, with the potentials In_d, Ga_d_GW, Zn, O and H, at 450 eV, in a periodic amorphous cell of about 72 metal atoms, made self-consistent at the one k-point (¼, ¼, ¼). Each run begins with a rough one in PBEsol, which in a charged cell gives a BRMIX warning, as it starts from neutral atoms. Every run is a single point at a structure that r²SCAN relaxed in our DFT code, in a cell that a learned potential had quenched. A defect's structure is a minimum from a search about one site. It needn't be the lowest there, nor its charge the stable one. The cell has one defect for about 100 O, and a uniform background cancels any charge. Its O are matched to the perfect film's by the least movement, which also names any vacant site, and a distance from the defect is from the nearest of that site and its H. r²SCAN and LAK are meta-GGAs, and HSE06 is a screened hybrid. A quadrupole coupling, as NMR sees it, is C_Q = eQV_zz/h, where V_zz is the largest principal value in size of the electric field gradient at the nucleus, with the atoms at rest and no spin. η is that tensor's asymmetry, from 0 to 1, and near 1 the sign of C_Q means little. Q is 2.85783 for ²H, −25.58 for ¹⁷O, 772 for ¹¹⁵In, 107 for ⁷¹Ga and 122 for ⁶⁷Zn, in mb (Pyykkö, Mol. Phys. 116, 1328, 2018), the last good to 8%. The cores are frozen, so their polarisation is left out. The atoms described are any H, any hydroxyl's O, the nearest metal to any H on metal and, where electrons are trapped, the nearby metal or pair of metals whose spheres gain most s electrons in r²SCAN. Beside an H, those must also match the metals that hold the electrons in our DFT code. If that leaves no O or no metal, the most changed one is added, which is that within 4 Å whose 1s level the defect moves most, up or down. In, Ga and Zn count as bonded to O within 2.65, 2.35 and 2.5 Å, and to H within 2.45, 2.2 and 2.25, and H to O within 1.3.", "film's_making": "The film is modelled by 7 cubic, periodic and stoichiometric cells of 153 atoms, with no surface and no hydrogen of their own. A learned potential cooled each from a melt, at 30 K/ps from 1,900 to 700 K, at no pressure. Most compositions were cooled more slowly, but those like this one then tend to crystallise. 3 more of this film's cells were dropped for beginning to crystallise. r²SCAN relaxed the cells to zero pressure, though a cube keeps a shear stress of about 1 GPa, and aged them: it put a vacancy (neutral, and +2) or a proton at each O, or a hydride beside each metal atom, relaxed, undid that and relaxed again, and kept any form that was over 0.04 eV lower with no O–O or metal–metal bond. A wider search can still find lower ones. A sputtered or ALD film isn't made so, and its structure may differ.", "known_errors": "Against PySCF's r²SCAN with all electrons in 11 small molecules, the gradients at In, Ga and Zn were on average 10 to 12% too small with the usual potentials, and 2 to 4% with semicore ones, which free the next s and p shells. With either they were about 4% too small at O, and 3% too large at H. In four cells of amorphous InGaZnO₄, semicore potentials raised In's by 10%, Ga's by 9% and Zn's by 4%. No value here is corrected for that. In five defects' cells with the usual potentials, a cutoff of 600 eV or four k-points moved an element's in r²SCAN by under 1% on average. No larger cell was tried, and no second code has repeated a film.", "lab_check": "Against seven measured couplings of Zn, Ga and O in crystalline oxides and hydroxides, r²SCAN's median miss was 20%, which misses our bar of 15%, LAK's 20% and HSE06's 18%. r²SCAN's were 20 to 26% too small at three Ga, 43% at the one Zn, and up to 17% too large at three O. With semicore potentials, which we tried afterwards, its median miss was 18%. We found none at In or H, or in a film.", "series": "Quadrupole couplings: single H atoms in oxygen vacancies in amorphous In–Zn oxide (In:Zn = 1:3)", "cell": {"name": "cell 2, site 130", "atoms_with_no_defect": "In18 Zn54 O81", "side_Å": 12.27, "film's_density_g/cm³": 6.03}, "charge": "−1", "hydrogen_is": "H on metal", "metals_about_the_vacant_site_in_the_perfect_film": "InZn3", "atoms_within_4_Å_of_the_defect_or_described_below,_by_their_numbers_in_this_cell,_xyz_in_Å": "the vacant site: -0.93 1.41 -0.52; H 152: 0.00 0.00 0.00; Zn 19: -1.32 -0.80 -0.38; Zn 71: 1.54 -0.06 0.69; In 13: 0.47 1.83 -1.47; Zn 40: -2.47 1.91 -1.43; Zn 26: -0.93 2.12 1.31; O 106: 2.18 0.54 -1.08; O 116: 1.00 1.60 1.73; O 131: -1.91 -0.76 1.56; O 117: -2.84 -0.13 -1.47; O 133: -0.49 -2.47 -1.08; O 80: -3.07 1.94 1.16; O 102: -0.04 -0.16 -2.90; O 146: 1.62 -1.56 1.96; O 88: -1.35 4.08 1.08; O 112: -2.16 2.00 -3.44; Zn 41: -1.93 -0.18 -3.26; In 2: -0.47 -2.01 2.60; O 118: 2.03 3.44 -0.81; Zn 31: 2.46 -0.68 -2.58; In 14: -1.26 5.03 -0.76; O 101: 1.10 2.22 -3.49; Zn 23: 0.02 -2.12 -3.09; O 97: -4.33 2.65 -1.57; O 127: -0.43 4.62 -2.66; Zn 52: 2.17 3.12 1.14", "about_this_form": ["A wider search in r²SCAN has since found a lower form at this site and charge.", "In r²SCAN this form's highest filled level lies over the conduction edge or within 0.3 eV of it, so in a larger cell the band may take its electrons.", "Its H is bonded as at charge +1, and metals nearby trap the two further electrons. Except in Ga-rich films with no In, such forms nearly always lie over their site's form at +1 in HSE06, even with the Fermi level at the conduction edge."], "nuclei": [{"nucleus": "²H of atom 152", "is": "an H on metal", "neighbours_(and_how_many_O_each_metal_has)": "Zn at 1.59 Å (3 O), Zn at 1.68 Å (3 O), In at 2.40 Å (4 O); nearest O at 2.49 and 2.56 Å", "C_Q_MHz": {"r²SCAN": 0.092, "LAK": 0.095, "HSE06": 0.095}, "η": {"r²SCAN": 0.2, "LAK": 0.2, "HSE06": 0.2}}, {"nucleus": "¹⁷O of atom 106", "is": "the most changed O within 4 Å", "neighbours_(and_how_many_O_each_metal_has)": "Zn at 1.96 Å (4 O), Zn at 1.97 Å (3 O), Zn at 2.06 Å (5 O), In at 2.18 Å (4 O)", "from_the_defect_Å": 2.49, "in_the_perfect_film": "Zn at 1.93 Å (4 O), Zn at 1.97 Å (4 O), In at 2.07 Å (5 O), Zn at 2.11 Å (5 O)", "moved_from_there_Å": 0.19, "in_the_perfect_film_in_r²SCAN": {"C_Q_MHz": 2.42, "η": 0.92}, "C_Q_MHz": {"r²SCAN": 2.93, "LAK": 2.75, "HSE06": 3.08}, "η": {"r²SCAN": 0.6, "LAK": 0.65, "HSE06": 0.54}}, {"nucleus": "⁶⁷Zn of atom 19", "is": "the nearest metal to an H on metal", "neighbours": "O at 1.98, 2.00 and 2.03 Å; H at 1.59 Å; nearest metal Zn at 2.92 Å", "from_the_defect_Å": 1.59, "in_the_perfect_film": "O at 1.98, 1.99, 2.03 and 2.03 Å; nearest metal Zn at 2.90 Å", "moved_from_there_Å": 0.22, "in_the_perfect_film_in_r²SCAN": {"C_Q_MHz": 16.4, "η": 0.56}, "C_Q_MHz": {"r²SCAN": 16.5, "LAK": 16.9, "HSE06": 16.8}, "η": {"r²SCAN": 0.94, "LAK": 0.94, "HSE06": 0.97}}, {"nucleus": "¹¹⁵In of atom 13", "is": "a metal with a share of the trapped electrons", "neighbours": "O at 2.15, 2.18, 2.33 and 2.50 Å; H at 2.40 Å; nearest metal Zn at 2.94 Å", "from_the_defect_Å": 1.75, "in_the_perfect_film": "O at 2.05, 2.07, 2.07, 2.17 and 2.40 Å; nearest metal Zn at 3.05 Å", "moved_from_there_Å": 0.33, "s_electrons_gained_in_r²SCAN": 0.12, "in_the_perfect_film_in_r²SCAN": {"C_Q_MHz": -166, "η": 0.65}, "C_Q_MHz": {"r²SCAN": -279, "LAK": -295, "HSE06": -302}, "η": {"r²SCAN": 0.55, "LAK": 0.51, "HSE06": 0.52}}], "other_atoms_within_4_Å": {"columns": "the atom (and its neighbours), its distance from the defect in Å, C_Q in MHz in the perfect film in r²SCAN, the same here in r²SCAN, LAK and HSE06, and η here in r²SCAN", "rows": ["Zn 71 (3 O and 1 H, was 4 O) 1.68 44.8 -18.9 -19.1 -19.5 0.81", "Zn 40 (3 O, was 5 O) 1.85 -21.8 8.3 -8.6 8.5 0.89", "Zn 26 (4 O, was 5 O) 1.96 27.2 -17.3 -17.5 -17.9 0.20", "O 116 (InZn3) 2.56 1.64 -1.48 -1.50 -1.38 0.59", "O 131 (In2Zn2) 2.57 1.64 2.95 2.89 3.03 0.40", "O 117 (Zn4) 2.63 -2.00 -2.53 -2.40 -2.58 0.59", "O 133 (InZn3) 2.74 -4.43 -4.03 -3.81 -4.21 0.57", "O 80 (InZn3, was InZn4) 2.77 -3.01 2.69 2.54 2.86 0.28", "O 102 (InZn3) 2.90 1.26 -1.18 -1.16 -1.18 0.90", "O 146 (InZn3) 2.99 -2.16 -2.02 -1.92 -2.18 0.65", "O 88 (InZn3) 3.14 -2.66 -2.46 -2.29 -2.67 0.30", "O 112 (InZn3) 3.22 -3.22 3.04 2.82 3.17 0.83", "Zn 41 (5 O) 3.32 -10.6 -11.8 -12.1 -12.4 0.50", "In 2 (6 O) 3.32 135 137 135 143 0.69", "O 118 (InZn3) 3.60 4.43 4.41 4.23 4.53 0.20", "Zn 31 (4 O) 3.63 19.3 20.1 20.5 -20.5 0.95", "In 14 (5 O) 3.64 302 313 310 328 0.32", "O 101 (In2Zn2) 3.69 3.23 2.86 2.75 2.94 0.88", "Zn 23 (5 O) 3.75 -16.8 -13.9 -14.3 -14.6 0.69", "O 97 (Zn4) 3.76 3.53 3.81 3.71 3.91 0.57", "O 127 (In2Zn2) 3.88 -1.90 -2.02 -1.80 -2.24 0.79", "Zn 52 (4 O) 3.91 12.7 12.9 13.1 13.2 0.47"]}, "run_times": ["r²SCAN ground state, with core levels and field gradients, in VASP, 2 runs (153 atoms): 330 to 615 s each on 16 vCPUs (AMD EPYC, Intel Xeon).", "LAK ground state, with core levels and field gradients, in VASP (153 atoms): 476 s on 16 vCPUs (Intel Xeon).", "HSE06 ground state, with core levels and field gradients, in VASP (153 atoms): 1,650 s on 16 vCPUs (AMD EPYC)."]}